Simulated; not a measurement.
{"material": "Tm on CdS(000-1)", "family": "semiconductors under one contact", "design": {"semiconductor": "CdS", "face": "(000-1)", "contact": "Tm"}, "name": "Tm on CdS(000-1)", "semiconductor": "CdS", "semiconductor_face": "(000-1)", "contact": "Tm", "contact_structure": "hcp", "contact_space_group": "P6_3/mmc", "spin": "none, so any magnetic order is left out", "terminating_element": null, "segregated_element": null, "method": "Periodic cells of alternating semiconductor and contact, each with two interfaces and its own orientation of the contact, which takes the strain. The learned potential PET-MAD chose each cell's endings and arrangement. Our DFT code then relaxed all but the semiconductor's middle in r²SCAN (PAW, 480 eV). A barrier joins r²SCAN's Fermi level to the bulk's HSE06 band edges through the electrostatic potential in that middle, with spin–orbit coupling in the valence edge. It is the named face's, and the interface energy is the mean of that face's and the opposite one's. The interface energy is against the bulk semiconductor and the strained contact, whose strain energy is the learned potential's, at the chemical potentials given, which are in the middle of any range that is left free, and against the pure element for any added atoms. That with no reservoir has each cell at the potentials that favour it least, of those that the two crystals allow. A relaxation has settled once its forces are under 0.12 eV/Å and the next step promises under 0.03 eV, or once they are under 0.35 eV/Å and two steps have gained under 0.03 eV.", "check_against_measurements": {"summary": "The calculated electron barriers were compared with 84 published values, for cleanly laid metals and a few silicides on 16 semiconductors, and their difference between two semiconductors under one contact was 0.42 eV off (root mean square), or 0.38 eV without two partly finished cases. Diamond, SiC, GaN and ZnO were then set aside, as their barriers had been 0.6 to 1.2 eV off in separate checks of changing the contact, and on the other eleven it was 0.30 eV off, against 0.58 eV for predicting none, with barriers that were 0.16 eV too low on average, and nearly 0.4 eV on ZnS, ZnTe and CdTe. The difference between two contacts on one III–V crystal was worse than predicting none, and so was that between two nitrides or other such compounds on Si or Ge. On Ge, counting a later comparison, six of the seven contacts that were calculated under 0.35 eV measure 0.49 to 0.60. The ordered alloys, InAs, GaSb, AlSb, AlP, BP, BAs, BeTe, CdSe, the polar faces of CdS, compound contacts on any of these but Si and Ge, hole barriers, interface energies and the effect of changing the face are unchecked.", "properties": {"electron barrier": {"bar": "missed, with an error in a change of 0.42 eV, against a bar of 0.40 and 1.50 for predicting no change, once two partly finished cases are counted", "least_change_taken_as_resolved": "0.45 eV"}}, "failed": {"a barrier's change between two contacts on one III–V crystal": "an error in a change of 0.22 eV, against a bar of 0.40 and 0.17 for predicting no change", "a barrier's change between two nitrides or other such compounds on Si or Ge": "an error in a change of 0.36 eV, against a bar of 0.40 and 0.26 for predicting no change"}}, "known_limit": "Where our DFT code holds a lanthanide's 4f shell in the core, it uses pslibrary's PAW files with an added f projector. That projector was set by agreement with VASP, so a repeat in VASP isn't wholly independent.", "notes": ["on this polar face the barrier is rough, as the potential's slope in the semiconductor's middle is followed in a straight line to the face", "the 4f electrons of Tm are held in the core, as for a trivalent atom", "every interface is clean and at 0 K; the search lets the outer 3 to 4 Å of each crystal mix, which for a reactive metal can take up most or all of the contact, as that may be only 11 Å thick", "the search is short and can miss the lowest arrangement, and the barriers have no image lowering or band bending", "the k-mesh is shifted to leave out the zone's centre, so states at a band's very edge aren't sampled; a negative barrier means that the Fermi level lies in the band, and its size is rough", "VASP supplied the band edges' small steps from the k-mesh to the true extrema, and the spin–orbit shift", "the learned potential was given Y in place of Tm", "the search could add or remove outer atoms, so the element that meets the contact needn't be the one that usually ends this face"], "caution": "Some of these results are doubtful; see the notes after them.", "electron_barrier_eV": 0.21, "hole_barrier_eV": 1.96, "hse06_band_gap_eV": 2.16, "interface_energy_J_per_m2": -4.4, "interface_energy_with_no_reservoir_J_per_m2": -3.54, "values_are": "means over the cells", "cells_without_a_result": 0, "barrier_standard_error_eV": 0.14, "barrier_standard_error_is": "from the 0.14 eV by which such a contact's cells usually scatter", "chemical_potentials_against_the_elements_eV": {"Cd": -0.81, "S": -0.81, "Tm": 0.0}, "cells": [{"contact_face": "(0001)", "contact_strains_percent": [1.5, 1.5], "area_angstrom2": 45.2, "formula": "Cd21S27Tm22", "electron_barrier_eV": 0.21, "hole_barrier_eV": 1.96, "interface_energy_J_per_m2": -4.4, "rough_electron_barrier_at_the_opposite_face_eV": -0.46, "depth_of_the_deepest_atom_whose_bonding_differs_from_the_bulks_angstrom": 4.2, "k_mesh": [4, 4, 1], "largest_force_eV_per_angstrom": 0.062, "relaxation_settled": true, "thickest_mixed_layer_angstrom": 2.6, "contact_atoms": 22, "contact_atoms_over_3.6_angstrom_from_the_semiconductors": 8, "structure_from_the_learned_potential": {"lattice_angstrom": [[6.256, 3.612, 0.0], [-6.256, 3.612, 0.0], [1.542, -1.614, 40.132]], "species": ["Tm", "Tm", "Tm", "Tm", "S", "S", "S", "S", "Tm", "Tm", "Tm", "Cd", "S", "S", "S", "Cd", "Cd", "Cd", "Cd", "Cd", "S", "S", "S", "Cd", "Cd", "Cd", "S", "S", "S", "Cd", "Cd", "Cd", "S", "S", "S", "Cd", "Cd", "Cd", "S", "S", "S", "Cd", "Cd", "Cd", "S", "S", "S", "Cd", "Cd", "Cd", "S", "Tm", "Tm", "Tm", "S", "S", "S", "S", "Tm", "Tm", "Tm", "Tm", "Tm", "Tm", "Tm", "Tm", "Tm", "Tm", "Tm", "Tm"], "cartesian_positions_angstrom": [[4.253, 2.806, -14.544], [-2.188, 2.844, -14.461], [0.993, 4.614, -13.679], [0.749, 0.989, -13.385], [2.548, 2.732, -12.579], [-3.801, 2.846, -12.204], [-0.641, 6.181, -12.05], [-0.65, 3.047, -12.24], [-2.134, 1.008, -11.292], [-2.616, 4.765, -10.57], [1.063, 5.89, -9.885], [0.476, 1.744, -9.856], [2.406, 3.521, -9.462], [-4.014, 3.88, -8.1], [-0.69, 4.956, -8.133], [4.468, 3.552, -7.85], [-1.813, 2.568, -8.252], [-4.17, 4.816, -5.5], [-2.085, 1.204, -5.5], [0.0, 4.816, -5.5], [-2.085, 3.612, -4.666], [0.0, 0.0, -4.666], [2.085, 3.612, -4.666], [-2.085, 3.612, -2.112], [0.0, 0.0, -2.112], [2.085, 3.612, -2.112], [-4.17, 4.816, -1.277], [-2.085, 1.204, -1.277], [0.0, 4.816, -1.277], [-4.17, 4.816, 1.277], [-2.085, 1.204, 1.277], [0.0, 4.816, 1.277], [-2.085, 3.612, 2.112], [0.0, 0.0, 2.112], [2.085, 3.612, 2.112], [-2.085, 3.612, 4.666], [0.0, 0.0, 4.666], [2.085, 3.612, 4.666], [-4.17, 4.816, 5.5], [-2.085, 1.204, 5.5], [0.0, 4.816, 5.5], [-0.013, 4.811, 8.004], [4.161, 4.808, 8.026], [2.075, 1.199, 8.114], [-2.064, 3.596, 8.902], [2.065, 3.64, 8.902], [-0.031, 7.195, 8.907], [-1.277, 3.262, 11.339], [1.959, 4.515, 11.329], [-0.734, 6.671, 11.338], [2.054, 1.209, 12.076], [-3.335, 2.928, 13.707], [-0.014, 1.403, 13.712], [3.264, 2.901, 13.71], [-2.07, 4.717, 15.35], [1.082, 3.101, 15.355], [-5.35, 3.026, 15.354], [-2.114, 1.209, 15.41], [2.063, 1.209, 17.141], [5.16, 2.982, 17.171], [-1.031, 3.011, 17.172], [2.046, 4.857, 17.176], [-0.003, 1.199, 20.015], [-3.159, 3.027, 20.085], [3.071, 3.024, 20.094], [-0.002, 4.829, 20.017], [5.152, 3.017, 22.797], [2.113, 4.844, 23.239], [2.041, 1.198, 23.182], [-1.047, 3.022, 22.737]]}, "structure_relaxed_in_r2scan": {"lattice_angstrom": [[6.256, 3.612, 0.0], [-6.256, 3.612, 0.0], [1.75, -1.601, 39.582]], "species": ["Tm", "Tm", "Tm", "Tm", "S", "S", "S", "S", "Tm", "Tm", "Tm", "Cd", "S", "S", "S", "Cd", "Cd", "Cd", "Cd", "Cd", "S", "S", "S", "Cd", "Cd", "Cd", "S", "S", "S", "Cd", "Cd", "Cd", "S", "S", "S", "Cd", "Cd", "Cd", "S", "S", "S", "Cd", "Cd", "Cd", "S", "S", "S", "Cd", "Cd", "Cd", "S", "Tm", "Tm", "Tm", "S", "S", "S", "S", "Tm", "Tm", "Tm", "Tm", "Tm", "Tm", "Tm", "Tm", "Tm", "Tm", "Tm", "Tm"], "cartesian_positions_angstrom": [[4.26, 2.786, -14.353], [-2.159, 2.796, -14.306], [1.014, 4.604, -13.591], [0.795, 0.98, -13.317], [2.533, 2.741, -12.457], [-3.791, 2.825, -12.127], [-0.636, 6.188, -11.95], [-0.634, 3.012, -12.162], [-2.137, 0.998, -11.226], [-2.616, 4.783, -10.568], [1.102, 5.949, -9.826], [0.477, 1.778, -9.811], [2.418, 3.586, -9.412], [-4.035, 3.93, -8.082], [-0.666, 4.941, -8.196], [4.549, 3.551, -7.857], [-1.872, 2.566, -8.27], [-4.17, 4.816, -5.5], [-2.085, 1.204, -5.5], [0.0, 4.816, -5.5], [-2.085, 3.612, -4.666], [0.0, 0.0, -4.666], [2.085, 3.612, -4.666], [-2.085, 3.612, -2.112], [0.0, 0.0, -2.112], [2.085, 3.612, -2.112], [-4.17, 4.816, -1.277], [-2.085, 1.204, -1.277], [0.0, 4.816, -1.277], [-4.17, 4.816, 1.277], [-2.085, 1.204, 1.277], [0.0, 4.816, 1.277], [-2.085, 3.612, 2.112], [0.0, 0.0, 2.112], [2.085, 3.612, 2.112], [-2.085, 3.612, 4.666], [0.0, 0.0, 4.666], [2.085, 3.612, 4.666], [-4.17, 4.816, 5.5], [-2.085, 1.204, 5.5], [0.0, 4.816, 5.5], [-0.02, 4.826, 8.018], [4.168, 4.826, 8.041], [2.073, 1.202, 8.15], [-2.056, 3.608, 8.946], [2.063, 3.659, 8.927], [-0.043, 7.197, 8.95], [-1.245, 3.255, 11.438], [2.045, 4.549, 11.381], [-0.865, 6.665, 11.405], [2.045, 1.198, 12.152], [-3.281, 2.986, 13.804], [-0.005, 1.307, 13.801], [3.155, 2.918, 13.806], [-2.087, 4.756, 15.355], [1.019, 3.076, 15.338], [-5.334, 2.999, 15.341], [-2.126, 1.202, 15.376], [2.041, 1.204, 17.097], [5.156, 2.992, 17.104], [-1.062, 3.006, 17.1], [2.023, 4.836, 17.104], [0.004, 1.192, 19.903], [-3.16, 3.017, 19.941], [3.063, 3.014, 19.953], [0.004, 4.818, 19.906], [5.157, 2.991, 22.554], [2.135, 4.838, 22.898], [2.072, 1.189, 22.837], [-1.038, 3.006, 22.533]]}}], "notes_on_the_results": {"notes": ["in cell 1 the two interfaces together are rich in the semiconductor's anions, as the search could choose among a face's endings and add atoms; a real contact with fewer to draw on could have another barrier", "in its cell the two crystals have mixed, so the interface isn't abrupt: the barrier there is that of the mixed layer found, and not of the contact's own crystal and face, and the interface energy includes the heat of that reaction, as far as this thin cell and short search let it go", "the search could add or remove atoms at the chemical potentials given, as if from a reservoir, and the interface energy includes what that gained; had the two crystals been their only source, with pure elements left over, the same cells would give −3.54 J/m², or less if those elements reacted in turn", "the learned potential has this contact's own cell up to 4% from r²SCAN's, so its choice of cells, and the strain energy that the interface energy rests on, are less sure", "the calculated gap is 0.2 to 0.4 eV narrower than the measured one"]}, "run_times": ["structure search with the learned potential PET-MAD (70 atoms): 540 s on 16 vCPUs (AMD EPYC).", "r²SCAN relaxation in our DFT code (70 atoms): 64 s on 16 vCPUs (AMD EPYC).", "r²SCAN single point in our DFT code (70 atoms): 165 s on 16 vCPUs (AMD EPYC)."]}